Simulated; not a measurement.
{"formula": "NaPbScF6", "space_group": "P-31c", "property": "band gap", "method": {"name": "HSE06, without phonons or spin–orbit coupling, but for the values that name the coupling", "program": "dft", "known_error": "In our tests on ten halides of Tl or Pb, HSE06 without spin–orbit coupling missed the measured gap by 0.3 eV on average, either way."}, "notes": ["The change that spin–orbit coupling makes to the gap is from HSE06 made self-consistent with it.", "In our tests on five halides of Tl or Pb, HSE06's gap with the coupling was 0.4 to 1.0 eV narrower than the measured one."], "values": {"band_gap_eV": 6.67, "gap_type": "direct", "valence_top_at": "Γ", "conduction_bottom_at": "Γ", "least_direct_gap_eV": 6.67, "band_gap_with_spin_orbit_eV": 6.11, "least_direct_gap_with_spin_orbit_eV": 6.11}, "structure": {"cell": {"a": 5.669, "c": 10.182}, "sites": [["Na", "2c", "1/3", "2/3", 0.25], ["Pb", "2b", 0, 0, 0], ["Sc", "2d", "2/3", "1/3", 0.25], ["F", "12i", 0.0333, 0.3732, 0.64]], "relaxed_in": "r²SCAN", "starting_structure": "a calculated one from the Alexandria database"}, "ground_state": {"method": "r²SCAN", "program": "dft", "energy_above_hull_meV_per_atom": 24, "band_gap_eV": 5.71, "band_gap_with_spin_orbit_eV": 5.14, "magnetic_order": "none"}, "run_times": {"this_property": ["HSE06 single point with band energies (18 atoms, 32 k-points, bands at 1 k-point): 19 s on 16 vCPUs (Intel Xeon).", "HSE06 single point (18 atoms, 18 k-points): 5 s on 16 vCPUs (AMD EPYC).", "HSE06+SOC single point (18 atoms, 18 k-points): 27 s on 16 vCPUs (AMD EPYC).", "Together these used 14 vCPU-minutes."]}}